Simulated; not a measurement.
{"material": "amorphous Si₈₆Ti₁₄ oxide", "family": "silicate glasses and oxynitrides", "design": {"base": "Si", "second": "Ti", "second_percent": 14, "third": null, "third_percent": 0, "fourth": null, "fourth_percent": 0, "nitrogen": 0}, "nominal_atomic_percent": {"O": 66.67, "Si": 28.67, "Ti": 4.67}, "method": "One cell of this glass, which learned potentials quenched from the melt and DFT then relaxed. One cell's values scatter about the glass's. Springs kept the hot anions from pairing. So fast a quench leaves more disorder than a real glass has, and the composition may really crystallise or unmix. VASP then calculated the cells in r²SCAN+rVV10 at one k-point, without spin. A cell counts as relaxed if no force is over 0.15 eV/Å. A learned potential proposes how the ions follow a strain or a field, and directions in which it slides are pinned. That can leave one cell's modulus a fifth too high. The moduli are Voigt's averages, an upper bound. Neighbours are counted within 1.32 times the cation's usual distance to its three nearest anions, and their means are over the cations. The mean bond length averages each kind of bond's median. The formation energy is from the elements' crystals and molecules, whose runs had their own cutoff and k-meshes, with no correction. The electrons' responses are plain r²SCAN's. The spectrum is of independent electrons on a finer mesh, with the empty bands raised by HSE06's shift. Tauc's line is fitted where α is 30,000 to 100,000 per cm, and no gap is given where it ends well below the cells' lowest transitions. The index is at 633 nm, from ε∞ in a finite field, with that spectrum's dispersion.", "check_against_measurements": {"summary": "Against measurements on dense films and bulk glasses of oxides and oxynitrides, this method's mean error, and its root-mean-square error in a change, were: density 1% low and 5% (45 cases); Young's modulus 18% low and 21% (29 cases); index 1% high and 3% (34 cases); dielectric constant κ 3% low and 37% (76 cases); Tauc gap 13% low and 23% (31 cases, and 1 with no value). Over amorphous materials of all sorts, they were 1% high and 2% for 50 bond lengths, and 1% high and 13% for 53 coordination numbers. No formation energy or thermal conductivity was compared.", "properties": {"density": {"bar": "met", "least_change_taken_as_resolved": "12%"}, "Young's modulus": {"bar": "missed, with an error in a change of 21% (23% among films), against a bar of 11% and 64% for predicting no change", "least_change_taken_as_resolved": "26%"}, "refractive index": {"bar": "missed, with an error in a change of 4.1% among films, against a bar of 3.5% and 19% for predicting no change", "least_change_taken_as_resolved": "7%"}, "dielectric constant κ": {"bar": "missed, with an error in a change of 37% (45% among films), against a bar of 15% and 90% for predicting no change", "least_change_taken_as_resolved": "57%"}, "Tauc gap": {"bar": "missed, with an error in a change of 23%, against a bar of 9% and 39% for predicting no change", "least_change_taken_as_resolved": "26%"}, "mean bond length": {"bar": "missed, with an error in a change of 2.7% among films, against a bar of 2% and 22% for predicting no change", "least_change_taken_as_resolved": "4%"}, "mean coordination number": {"bar": "missed, with an error in a change of 13% (15% among films), against a bar of 10% and 69% for predicting no change", "least_change_taken_as_resolved": "17%"}}}, "atoms_in_the_cell": {"O": 68, "Si": 29, "Ti": 5}, "density_g_per_cm3": 2.304, "youngs_modulus_gpa": 46.745, "mean_coordination": 4.029, "mean_bond_length_angstrom": 1.654, "formation_energy_ev_per_atom": -2.996, "static_dielectric_constant": 4.447, "refractive_index": 1.535, "tauc_gap_ev": 5.221, "bulk_modulus_gpa": 22.017, "shear_modulus_gpa": 20.392, "electronic_dielectric_constant": 2.316, "hse06_gap_between_levels_at_gamma_ev": 5.601, "failures": [], "structure_from_the_learned_potential": {"cubic_cell_side_angstrom": 11.59, "positions_angstrom": {"O": [[7.469, 6.598, 4.633], [9.903, 9.122, 7.943], [3.492, 3.123, 11.139], [7.679, 9.037, 1.73], [3.375, 6.432, 6.986], [8.13, 2.243, 3.72], [10.319, 9.437, 2.259], [9.36, 8.214, 0.066], [7.064, 3.79, 8.099], [6.471, 1.248, 8.077], [0.15, 4.321, 5.307], [1.713, 1.127, 10.051], [8.837, 11.49, 8.434], [11.268, 0.675, 11.405], [1.241, 6.854, 8.46], [5.199, 7.949, 5.934], [4.969, 4.522, 4.362], [7.3, 1.11, 1.523], [7.93, 6.899, 7.208], [5.042, 7.853, 8.702], [10.658, 8.747, 4.717], [2.441, 1.584, 1.741], [10.039, 1.322, 2.042], [9.415, 6.599, 9.701], [0.698, 4.283, 8.674], [5.81, 8.087, 11.453], [8.662, 2.076, 6.943], [10.462, 1.705, 4.666], [10.645, 11.287, 6.534], [6.525, 0.206, 3.835], [5.713, 2.603, 2.806], [3.586, 3.926, 2.251], [1.368, 3.177, 3.549], [5.386, 10.158, 9.927], [2.898, 8.72, 7.283], [2.904, 3.901, 6.106], [11.052, 1.937, 8.988], [10.927, 3.774, 10.833], [10.001, 6.553, 5.769], [6.341, 0.847, 10.815], [5.952, 5.057, 1.796], [9.045, 10.835, 4.053], [7.426, 8.576, 9.429], [9.676, 4.05, 8.397], [8.882, 1.67, 11.206], [0.961, 7.364, 5.891], [5.62, 10.388, 0.969], [11.518, 6.446, 3.622], [8.446, 4.547, 6.043], [4.703, 3.16, 8.899], [5.499, 8.139, 2.628], [3.539, 2.263, 4.286], [10.203, 5.857, 0.594], [0.616, 4.555, 1.553], [5.293, 2.776, 6.337], [5.304, 5.058, 10.766], [3.897, 0.234, 11.332], [7.561, 11.368, 6.195], [7.679, 5.971, 0.032], [7.041, 9.355, 4.642], [0.921, 5.828, 10.836], [11.387, 10.988, 9.07], [6.977, 3.351, 0.073], [3.058, 5.158, 9.484], [1.034, 1.351, 5.922], [0.032, 11.058, 4.124], [10.067, 3.784, 3.086], [9.169, 10.845, 0.464]], "Si": [[11.497, 4.985, 0.189], [7.556, 10.866, 4.681], [10.427, 10.008, 3.769], [4.155, 4.145, 10.066], [10.21, 10.71, 7.985], [8.446, 6.154, 5.854], [6.882, 1.536, 3.003], [0.162, 0.761, 9.856], [1.991, 7.337, 7.112], [5.11, 4.105, 2.782], [5.849, 2.739, 7.868], [5.872, 8.614, 9.882], [9.838, 0.729, 0.543], [1.499, 5.535, 9.357], [11.356, 0.532, 5.344], [5.358, 11.192, 11.168], [10.958, 3.526, 9.226], [9.128, 6.651, 11.299], [4.221, 3.399, 5.317], [7.338, 1.789, 0.061], [8.51, 3.631, 7.366], [9.142, 9.385, 1.141], [11.21, 7.263, 4.988], [6.112, 8.867, 1.304], [4.285, 7.787, 7.255], [7.879, 0.741, 7.438], [6.501, 4.891, 0.253], [2.763, 2.665, 2.867], [9.699, 2.23, 3.356]], "Ti": [[8.757, 7.818, 8.516], [0.029, 4.643, 3.336], [6.167, 7.865, 4.385], [1.379, 3.109, 5.471], [2.74, 1.54, 11.493]]}}, "structure_relaxed_by_dft": {"cubic_cell_side_angstrom": 11.556, "positions_angstrom": {"O": [[7.443, 6.533, 4.592], [9.874, 9.065, 7.877], [3.372, 3.139, 11.142], [7.696, 9.031, 1.691], [3.374, 6.443, 6.938], [8.109, 2.202, 3.716], [10.326, 9.409, 2.257], [9.389, 8.175, 0.053], [7.001, 3.739, 8.101], [6.425, 1.189, 8.065], [0.066, 4.373, 5.328], [1.777, 1.068, 9.946], [8.795, 11.421, 8.423], [11.32, 0.722, 11.358], [1.252, 6.87, 8.438], [5.197, 7.98, 5.883], [4.987, 4.451, 4.359], [7.354, 1.089, 1.499], [7.821, 6.867, 7.193], [5.031, 7.868, 8.655], [10.581, 8.747, 4.735], [2.302, 1.608, 1.763], [10.058, 1.34, 2.023], [9.37, 6.568, 9.645], [0.664, 4.303, 8.609], [5.799, 8.087, 11.405], [8.612, 2.04, 6.926], [10.468, 1.722, 4.649], [10.599, 11.271, 6.52], [6.508, 0.165, 3.798], [5.698, 2.554, 2.73], [3.556, 3.912, 2.265], [1.36, 3.229, 3.639], [5.329, 10.171, 9.906], [2.891, 8.734, 7.236], [2.876, 3.903, 6.052], [11.072, 1.915, 8.916], [10.963, 3.706, 10.81], [9.934, 6.56, 5.802], [6.33, 0.88, 10.778], [5.934, 5.032, 1.797], [9.048, 10.861, 4.015], [7.411, 8.608, 9.396], [9.607, 3.996, 8.421], [8.906, 1.662, 11.133], [0.939, 7.358, 5.873], [5.638, 10.388, 0.97], [11.429, 6.461, 3.617], [8.407, 4.515, 6.055], [4.653, 3.08, 8.929], [5.51, 8.122, 2.608], [3.551, 2.212, 4.249], [10.148, 5.78, 0.569], [0.631, 4.537, 1.573], [5.229, 2.719, 6.352], [5.267, 5.003, 10.749], [3.897, 0.308, 11.399], [7.532, 11.288, 6.173], [7.629, 5.991, 0.019], [7.136, 9.273, 4.587], [0.91, 5.808, 10.802], [11.347, 10.919, 9.05], [7.024, 3.36, 0.076], [3.04, 5.131, 9.424], [1.044, 1.363, 5.944], [0.07, 11.03, 4.127], [10.019, 3.794, 3.08], [9.24, 10.812, 0.424]], "Si": [[11.476, 4.944, 0.2], [7.558, 10.816, 4.648], [10.415, 9.999, 3.759], [4.101, 4.106, 10.057], [10.169, 10.656, 7.959], [8.385, 6.119, 5.857], [6.873, 1.499, 2.968], [0.215, 0.737, 9.787], [1.987, 7.35, 7.08], [5.095, 4.058, 2.769], [5.789, 2.678, 7.878], [5.848, 8.634, 9.842], [9.875, 0.747, 0.52], [1.485, 5.535, 9.316], [11.346, 0.54, 5.343], [5.337, 11.206, 11.152], [10.929, 3.496, 9.196], [9.098, 6.621, 11.247], [4.195, 3.341, 5.297], [7.366, 1.795, 0.046], [8.45, 3.588, 7.371], [9.17, 9.36, 1.115], [11.136, 7.262, 4.998], [6.123, 8.862, 1.287], [4.282, 7.805, 7.204], [7.834, 0.698, 7.419], [6.484, 4.878, 0.256], [2.708, 2.666, 2.889], [9.678, 2.229, 3.343]], "Ti": [[8.702, 7.791, 8.47], [0.005, 4.66, 3.345], [6.177, 7.831, 4.347], [1.288, 3.16, 5.558], [2.651, 1.537, 11.485]]}}, "run_times": ["melt and quench on the learned potential PET-MAD-S 1.6 (with VASP's single points, to correct its pressure), 6 runs (99 to 102 atoms): 4,666 to 8,070 s each on 4 vCPUs (AMD EPYC).", "r²SCAN+rVV10 relaxation in VASP, 6 runs (99 to 102 atoms): 449 to 2,709 s each on 16 vCPUs (AMD EPYC, Intel Xeon).", "r²SCAN response to a field in VASP, 4 runs (99 to 102 atoms): 1,548 to 2,677 s each on 16 vCPUs (AMD EPYC).", "r²SCAN response to a field in VASP (again, by damped steps, as the Born charges had missed their sum rule), 2 runs (99 to 102 atoms): 2,260 to 3,185 s each on 16 vCPUs (AMD EPYC).", "r²SCAN+rVV10 force constants in VASP, 4 runs (99 to 102 atoms): 777 to 1,335 s each on 16 vCPUs (AMD EPYC).", "r²SCAN+rVV10 elastic constants in VASP, 6 runs (99 to 102 atoms): 764 to 1,533 s each on 16 vCPUs (AMD EPYC, Intel Xeon).", "HSE06 levels in VASP, 4 runs (99 to 102 atoms): 205 to 268 s each on 16 vCPUs (AMD EPYC, Intel Xeon).", "r²SCAN optical spectrum in VASP, 4 runs (99 to 102 atoms): 366 to 877 s each on 16 vCPUs (AMD EPYC, Intel Xeon)."]}